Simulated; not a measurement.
{"formula": "ZnSnAsP", "space_group": "Cc", "property": "electric field gradients and quadrupole couplings", "method": {"name": "r²SCAN", "program": "dft", "known_error": "In our tests on 74 crystals, 83 quadrupole couplings of various elements lay typically 10% from the measured ones, and within 25% four times in five, though small ones can be far off."}, "notes": ["The gradients are for atoms at rest. Vzz is the tensor's principal value of largest size. A coupling is the size of eQVzz/h, for the isotope's tabulated quadrupole moment Q (Stone, IAEA, INDC(NDS)-0833, 2021).", "Spin–orbit coupling is left out, which can move the gradients at and beside Sn. In our tests it moved some heavy elements' by next to nothing, and Bi's in Bi₂Se₃ by over half."], "caution": "Some of these results are doubtful; see the notes after them.", "structure": {"cell": {"a": 8.142, "b": 8.142, "c": 7.057, "beta": 125.21}, "sites": [["Zn", "4a", 0, 0.1351, 0], ["Sn", "4a", 0.0123, 0.3784, 0.5003], ["As", "4a", 0.1202, 0.1117, 0.7502], ["P", "4a", 0.1429, 0.3656, 0.2503]], "relaxed_in": "r²SCAN", "starting_structure": "a calculated one from the Open Quantum Materials Database"}, "values": {"sites": {"Zn": {"Vzz_1e21_V_per_m2": -1.67, "asymmetry": 0.8, "isotope": "67Zn", "quadrupole_coupling_size_MHz": 4.93, "highest_NQR_line_MHz": 1.35}, "Sn": {"Vzz_1e21_V_per_m2": 0.47, "asymmetry": 0.3}, "As": {"Vzz_1e21_V_per_m2": -17.0, "asymmetry": 0.55, "Vzz_axis": "at 33° to its shortest bond (to Zn)", "isotope": "75As", "quadrupole_coupling_size_MHz": 128, "highest_NQR_line_MHz": 67.0}, "P": {"Vzz_1e21_V_per_m2": -6.37, "asymmetry": 0.71}}}, "ground_state": {"method": "r²SCAN", "program": "dft", "energy_above_hull_meV_per_atom": 2, "magnetic_order": "none"}, "notes_on_the_results": {"notes": ["By Löwdin's projections, As's p orbital along the axis of Vzz holds 1.60 electrons, and the two across it 1.21 each on average. These counts move charge from anions to cations, so they compare only between sites with like neighbours, and to about 0.03 electron. In our tests such counts followed large changes of a gradient, but not always those of about 10%.", "Where the asymmetry is near 1, Vzz's sign and axis say little.", "The remaining notes are on the crystal's structure and ground state.", "At its size, the gap in r²SCAN is typically 20 to 40% too narrow, by our tests, and can be under half the real one."]}, "run_times": {"this_property": ["r²SCAN single point with electric field gradients (8 atoms, 200 k-points): 30 s on 4 vCPUs (AMD EPYC).", "r²SCAN single point (8 atoms, 200 k-points): 40 s on 4 vCPUs (AMD EPYC).", "Together these used 4.7 vCPU-minutes."]}}